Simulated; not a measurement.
{"formula": "Y2AuGe", "space_group": "P2_1/m", "property": "orbital make-up of the electronic states", "method": {"name": "r²SCAN, with Löwdin's projections of the states", "program": "our DFT code", "known_error": "In our tests on 61 crystals, our DFT code and VASP agreed within 0.05 eV on a centre and 1 point on a share nine times in ten, but another choice of orbitals often changes a share by 10 to 60% of itself, and typically moves a centre by 0.1 eV, or by 0.3 for an early metal's d and 0.7 for a metal's p."}, "notes": ["Our DFT code projects the states on free atoms' orbitals, made orthogonal by Löwdin's method, and our own script averages over energy, so counts and shares are approximate.", "A shell's centre is the mean energy of the middle 80% of its filled states, over all its element's atoms, and its marks are the means around their 10% and 90% points. Its count includes its share of the bonds, so a formally empty shell has one too.", "Energies are from the Fermi level, and states are counted down to −12 eV, or −17 for Y 4d, Ge 4s and Ge 4p. A shell may have gaps between its marks, so its centre is a mean and needn't be a level. Weight in a distant band can pull a mark far out, and the centre too.", "Densities of states are of both spins, and are converged to about 5%, except beside narrow peaks and in dips. Those at the Fermi level are averaged over about 0.1 eV, so beside a steep edge they take in its tail.", "The rest of the states lies in shells that aren't named, such as most elements' outer s, or in no orbital, as between the atoms. Most metals' empty p shells aren't projected on, so their neighbours' counts and shares take in part of that weight.", "The d shell of Y is wide enough to take in part of the neighbours' states, so its weight in the filled states and at the Fermi level can be too high.", "These states are calculated without spin–orbit coupling, which would split Au 5d."], "values": {"filled_shells": {"Y 4d": {"electrons_per_atom": 2.0, "centre_eV": -2.42, "lower_mark_eV": -6.4, "upper_mark_eV": -0.2}, "Au 5d": {"electrons_per_atom": 9.5, "centre_eV": -5.32, "lower_mark_eV": -5.6, "upper_mark_eV": -4.7}, "Ge 4s": {"electrons_per_atom": 1.4, "centre_eV": -8.58, "lower_mark_eV": -9.4, "upper_mark_eV": -4.4}, "Ge 4p": {"electrons_per_atom": 3.4, "centre_eV": -2.29, "lower_mark_eV": -5.4, "upper_mark_eV": -1.0}}, "states_at_the_fermi_level_per_eV_per_atom": 0.7, "mean_states_per_eV_per_atom_in_ranges_from_the_fermi_level": {"−1.5 to 0 eV": 0.55, "−0.3 to 0 eV": 0.63, "0 to 0.3 eV": 0.88, "0 to 1.5 eV": 0.69}, "shares_at_the_fermi_level_percent": {"Y 4d": 74, "Ge 4p": 6, "Au 5d": 2, "Ge 4s": 1, "the rest": 17}, "states_at_the_fermi_level_per_eV_per_atom_of_its_element": {"Y 4d": 1.04, "Au 5d": 0.067, "Ge 4s": 0.017, "Ge 4p": 0.17}}, "structure": {"cell": {"a": 5.841, "b": 4.294, "c": 8.077, "beta": 110.23}, "sites": [["Y", "2e", 0.2209, 0.25, 0.4279], ["Y", "2e", 0.2221, 0.25, 0.932], ["Au", "2e", 0.6717, 0.25, 0.7931], ["Ge", "2e", 0.669, 0.25, 0.2924]], "relaxed_in": "r²SCAN", "starting_structure": "a calculated one from the Alexandria database"}, "ground_state": {"method": "r²SCAN", "program": "our DFT code", "energy_above_hull_meV_per_atom": 29, "magnetic_order": "none"}, "notes_on_the_results": {"notes": ["Within 1.5 eV of the Fermi level the density of states, per eV and atom and averaged over about 0.1 eV, is highest (1.10) at −1.45 eV. It stays above half of that from −2.28 to −0.93 eV, which reaches beyond those 1.5 eV. Within 1.5 eV of the Fermi level it is lowest (0.15) at −0.60 eV.", "The remaining notes are on the crystal's structure and ground state.", "The crystal lies 29 meV per atom above another structure of this formula, one from OQMD in space group Amm2."]}, "run_times": {"this_property": ["Our DFT code, r²SCAN single point with density of states (8 atoms, 280 k-points, 1,620-point k-mesh for the density of states): 28 s on 16 vCPUs (AMD EPYC)."]}}